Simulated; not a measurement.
{"formula": "Cs2OsF6", "space_group": "P-3m1", "property": "orbital make-up of the electronic states", "method": {"name": "r²SCAN, with Löwdin's projections of the states", "program": "our DFT code", "known_error": "In our tests on 61 crystals, our DFT code and VASP agreed within 0.05 eV on a centre and 1 point on a share nine times in ten, but another choice of orbitals often changes a share by 10 to 60% of itself, and typically moves a centre by 0.1 eV, or by 0.3 for an early metal's d and 0.7 for a metal's p."}, "notes": ["Our DFT code projects the states on free atoms' orbitals, made orthogonal by Löwdin's method, and our own script averages over energy, so counts and shares are approximate.", "A shell's centre is the mean energy of the middle 80% of its filled states, over all its element's atoms, and its marks are the means around their 10% and 90% points. Its count includes its share of the bonds, so a formally empty shell has one too.", "What a shell has below the lowest energy that is counted, as in the 2s bands of N, O and F, is left out, so its count can be short.", "Energies are from the valence-band top, and states are counted down to −12 eV, or −17 for Cs 5p. A shell may have gaps between its marks, so its centre is a mean and needn't be a level. Weight in a distant band can pull a mark far out, and the centre too.", "The shares of the highest filled and the lowest empty state are means over any states that are degenerate with them. Those within 0.3 eV can differ, since a flatter band nearby can outweigh that state.", "The rest of the states lies in shells that aren't named, such as most elements' outer s, or in no orbital, as between the atoms. Most metals' empty p shells aren't projected on, so their neighbours' counts and shares take in part of that weight.", "The empty d shell of Cs isn't projected on, so the other atoms' shares take in part of that weight.", "These states are calculated without spin–orbit coupling, which would split Cs 5p and Os 5d.", "The remaining notes are on the crystal's structure and ground state.", "The magnetic orders were compared without spin–orbit coupling, which is strong on Os, and can change which is lowest.", "r²SCAN can choose the wrong magnetic order, or give one to a crystal that really has none."], "caution": "The crystal's structure or ground state is in some doubt; see the notes after the results.", "structure": {"cell": {"a": 6.263, "c": 4.978}, "sites": [["Cs", "2d", "1/3", "2/3", 0.2943], ["Os", "1a", 0, 0, 0], ["F", "6i", 0.1505, 0.8495, 0.7841]], "relaxed_in": "r²SCAN", "starting_structure": "a calculated one, made by putting other elements into a structure from the Materials Project or the Crystallography Open Database and relaxing it with the learned potential PET-OMat"}, "values": {"filled_shells": {"Cs 5p": {"electrons_per_atom": 6.0, "centre_eV": -8.04, "lower_mark_eV": -8.6, "upper_mark_eV": -6.4}, "Os 5d": {"electrons_per_atom": 5.4, "centre_eV": -3.97, "lower_mark_eV": -8.0, "upper_mark_eV": -0.2}, "F 2p": {"electrons_per_atom": 5.6, "centre_eV": -5.52, "lower_mark_eV": -7.7, "upper_mark_eV": -4.2}}, "shares_within_0.3_eV_of_the_valence_band_top_percent": {"Os 5d": 74, "F 2p": 25, "the rest": 2}, "shares_within_0.3_eV_of_the_conduction_band_bottom_percent": {"Os 5d": 77, "F 2p": 21, "the rest": 2}, "shares_of_the_highest_filled_state_percent": {"Os 5d": 73, "F 2p": 25, "the rest": 1}, "shares_of_the_lowest_empty_state_percent": {"Os 5d": 77, "F 2p": 21, "the rest": 2}}, "ground_state": {"method": "r²SCAN", "program": "our DFT code", "energy_above_hull_meV_per_atom": 0, "magnetic_order": "antiferromagnetic", "kind_of_order_is_decided_in_this_method": false}, "notes_on_the_results": {"notes": ["The highest energy at which Cs 5p holds most of the states is −7.59 eV, and the next band begins 0.10 eV above that.", "The remaining notes are on the crystal's structure and ground state.", "The magnetic order is undecided, since the lowest states are too close to rank with confidence.", "In its magnetic order, a distortion strains the crystal by up to 1.7% and shifts atoms by up to 0.10 Å, which is averaged out in the structure that is given.", "Without a U, the gap in r²SCAN of a compound with moments on an open d shell can be several times too narrow.", "By the formula's charges, its Os has four 5d electrons, and in an octahedron spin–orbit coupling usually leaves such an ion with no moment (J = 0). So the real crystal may well have no moments on Os, and no order of them. In our tests K₂OsBr₆ and Ba₂YIrO₆ kept their moments even with the coupling, though both are really non-magnetic (Warzanowski et al., doi:10.1103/PhysRevB.108.125120, 2023; and Hammerath et al., arXiv:1707.06027, 2017)."]}, "run_times": {"this_property": ["Our DFT code, r²SCAN single point with density of states (36 atoms, 48 k-points, 384-point k-mesh for the density of states, spin-polarised): 5.3 min on 16 vCPUs (Intel Xeon)."]}}